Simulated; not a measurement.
{"formula": "ScMg2Sn", "space_group": "P4/mmm", "property": "optical response and colour of a metal", "method": {"name": "r²SCAN", "program": "dft", "known_error": "In our tests on 21 metals, its reflectance near 633 nm missed the measured one by 4 percentage points in the median, but by 19 to 28 in copper, TiN and AuAl₂, and in an earlier test by 38 in VN."}, "notes": ["The spectrum is that of independent particles, without local fields or spin–orbit coupling. The free electrons' damping isn't calculated, but taken as 0.1 eV. The transitions between bands are smeared by 0.1 eV, and their lifetimes, which would smooth peaks and dips, are left out.", "A reflectance is a flat surface's at normal incidence, and the colour is that of its mirror reflection in daylight. They and ε are means over polarisations. The film is free-standing and has that mean ε, and the sunlight is AM1.5G. The sphere is far smaller than the wavelength, and a value for a range is a mean over photon energy. The dip is the lowest clear local minimum from 390 to 750 nm, and its place is only rough.", "The lowest plasmon is taken as the first energy at which ε₁ rises through zero with an ε₂ under 2, or under 5 if that zero is sharp. The strongest peak of energy loss can lie far higher. Over 8 eV ε₁ often grazes zero, so the plasmon can be many eV wide, and another zero could have counted. Its energy hasn't been tested against measurement."], "values": {"unscreened_plasma_energy_of_free_electrons_eV": 4.61, "least_unscreened_plasma_energy_over_polarisations_eV": 4.32, "polarisation_of_plasmon_and_onset": "none, as they are those of the mean ε", "lowest_plasmon_eV": 13.3, "interband_onset_eV": null, "reflectance_percent": {"450 nm": 55, "550 nm": 52, "633 nm": 50, "650 nm": 50}, "permittivity_at_633_nm": {"ε1": 6.5, "ε2": 17}, "dip_in_reflectance": {"wavelength_nm": 630, "reflectance_percent": 50}, "interband_ε2": {"0.5 eV": 23, "0.75 eV": 23, "1 eV": 21, "1.25 eV": 18, "1.5 eV": 17, "2 eV": 18, "3 eV": 14, "5 eV": 8.6}, "colour_CIELAB": {"L*": 77, "a*": -1, "b*": -2, "C*": 2}, "sunlight_absorbed_by_an_opaque_piece_percent": 45, "daylight_through_a_10_nm_film_percent": 22, "width_of_hyperbolic_range_eV": 0.0, "absorption_of_a_small_sphere_in_water_um2_per_um3": {"400 to 700 nm": 15, "700 to 1350 nm": 6.3}, "mean_interband_ε2_from_800_to_2500_nm": 20}, "structure": {"cell": {"a": 4.357, "c": 4.566}, "sites": [["Sc", "1a", 0, 0, 0], ["Mg", "2e", 0, 0.5, 0.5], ["Sn", "1c", 0.5, 0.5, 0]], "relaxed_in": "r²SCAN", "starting_structure": "a calculated one from the Open Quantum Materials Database"}, "ground_state": {"method": "r²SCAN", "program": "dft", "energy_above_hull_meV_per_atom": 0, "magnetic_order": "none"}, "notes_on_the_results": {"notes": ["The free electrons' plasma energy is 4.61 eV (4.7 across c and 4.3 along c). The mean ε₁ first rises through zero at 1.28 eV, but with an ε₂ of 19 that is too damped to count as a plasmon. The lowest zero that is sharp, or has little loss, is the plasmon at 13.30 eV.", "Up to 8 eV, the mean ε₂ of the transitions between bands has a local peak of 21 at 2.2 eV. It is already over 1 at 0.3 eV, the lowest energy that is looked at, so no onset is given. A clear window, in which it stays under 1 just above the plasmon, is looked for only where the plasmon lies under 5 eV.", "At 633 nm, depending on the polarisation, it reflects 50% across c and 48% along c, a contrast of 2 points.", "The absorption of a small sphere of it in water has no strong, clear peak between 0.5 and 5 eV, but rises to 50 μm² per μm³ by 5 eV. The sphere's plasmon needs ε₁ near −3.5 and a small ε₂.", "From 0.91 eV to 1.93 eV, ε₁ is negative for one polarisation and positive for another, and that is the widest of several such stretches. But to count as hyperbolic it has to be larger in size than ε₂ in both, and no such range is 0.05 eV wide. Within that stretch it comes nearest at 1.06 eV, where ε is −7.9 + 26i across c and 4.3 + 14i along c."]}, "run_times": {"this_property": ["r²SCAN single point with independent-particle optics (4 atoms, 686 k-points, 31 empty bands, k·p interpolation between the k-points): 2.5 min on 4 vCPUs (AMD EPYC)."]}}